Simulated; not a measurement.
{"formula": "Ni2TiGa", "space_group": "Fm-3m", "property": "a structure, formation energy and energy above competing phases from up to four learned potentials", "method": {"name": "a look by learned potentials, starting from the crystal as relaxed in r²SCAN", "program": "UPET 0.3.1; MACE 0.3.16; ASE 3.30", "run_in": "the learned potential PET-OMATPES", "as_run": ["Learned potentials relaxed the crystal again, with its symmetry kept, so the structure and all values here come from their relaxations and not from DFT's. They give no moments and no gap. This is PET-OMATPES's structure."], "in_general": "Up to four learned potentials, and not DFT, relax the crystal, its elements and its likeliest competing phases: PET-MAD 1.6 and PET-OMATPES, which learned r²SCAN, and PET-OMat and MACE-MPA-0, which learned PBE. The first that suits it gives the values. None has dispersion or tells magnetic orders apart. For nine in ten dense, nonmagnetic crystals, volume was within 1% of r²SCAN's, and energy above competing phases within 25 meV per atom. ASE relaxes each structure, and our own scripts compare their energies. A gas is taken as a solid, with a fixed correction to r²SCAN's gas in the potentials that learned that functional."}, "notes": ["potential | learned from | space group | volume (Å³ per atom) | formation energy (eV per atom) | height above the lowest mixture (meV per atom)", "Fixed settings of the potentials' relaxations of a crystal and its competing phases, unless a run says otherwise: BFGS moves the atoms and the cell together, in steps of up to 0.15 Å, until the forces are under 0.003 eV/Å or ten energies in a row lie within 0.04 meV per atom. It stops after 300 steps, or fewer in a cell of over 20 atoms, and has then settled only if its energy moved by under 2 meV per atom in the last fifth of those steps."], "caution": "Some of these results are doubtful; see the notes after them.", "values": {"volume_in_a_learned_potential_at_its_own_relaxed_structure_in_Å³_per_atom": 12.41, "formation_energy_in_a_learned_potential_at_its_own_relaxed_structures_in_eV_per_atom": -0.549, "energy_above_competing_phases_in_a_learned_potential_at_its_own_relaxed_structures_in_meV_per_atom": -36}, "structure": {"cell": {"a": 5.833}, "sites": [["Ni", "8c", 0.25, 0.25, 0.25], ["Ti", "4a", 0, 0, 0], ["Ga", "4b", 0.5, 0.5, 0.5]], "relaxed_in": "r²SCAN", "starting_structure": "a measured one from the Crystallography Open Database"}, "notes_on_the_results": {"notes": ["Learned potentials relaxed the crystal again, with its symmetry kept, so the structure and all values here come from their relaxations and not from DFT's. They give no moments and no gap. This is PET-OMATPES's structure.", "Relaxed Ni₂TiGa: space group Fm-3m, 4 atoms in the primitive cell, 12.41 Å³ per atom, 7.86 g/cm³", "{\"group\": \"Fm-3m\", \"cell\": {\"a\": 5.834}, \"sites\": [[\"Ni\", \"8c\", 0.25, 0.25, 0.25], [\"Ti\", \"4a\", 0, 0, 0], [\"Ga\", \"4b\", 0.5, 0.5, 0.5]]}", "Neighbours: Ni has 4 Ga at 2.53 Å, 4 Ti at 2.53 Å and 6 Ni at 2.92 Å. Ti has 8 Ni at 2.53 Å and 6 Ga at 2.92 Å. Ga has 8 Ni at 2.53 Å and 6 Ti at 2.92 Å.", "PET-OMATPES | r²SCAN | Fm-3m | 12.41 | −0.549 | −36", "PET-OMat | PBE | Fm-3m | 12.72 | −0.534 | −34", "MACE-MPA-0 | PBE | Fm-3m | 12.71 | −0.542 | −42", "Each potential's energies are on its own scale. It relaxed the elements too, and the listed phases that were likeliest to compete: 16 compounds of other formulas. In PET-OMATPES the energy above these competing phases is −36 meV per atom, which is the height above the mixture.", "PET-MAD is left out, since it learned from calculations without spin. Given the above, the following numbers count as no result, and can be far off. PET-MAD gave a volume of 12.39 Å³ per atom, a formation energy of −0.625 eV per atom and a height of −46 meV per atom above the lowest mixture.", "In PET-OMATPES, MACE-MPA-0 and PET-MAD, the lowest mixture is 38% TiNi₃Ga₂ (from Alexandria, space group P-3m1), 38% TiNiGa (from the Materials Project, space group P-62m) and 25% TiNi₃ (space group P6_3/mmc), by atoms. In PET-OMat, it is 50% TiNiGa (from the Materials Project, space group P-62m), 33% TiNi₃ (space group P6_3/mmc) and 17% NiGa (structure by analogy, space group P2_13), by atoms.", "Relaxing the crystal took 3 steps in PET-OMATPES (from PET-OMat's result), 3 steps in PET-OMat and 3 steps in MACE-MPA-0."]}, "run_times": {"this_calculation": ["The learned potentials MACE-MPA-0, PET-MAD, PET-OMat and PET-OMATPES, relaxation in each, 22 runs: from 14 s (4 atoms) to 52 s (22 atoms) on 4 vCPUs, summing to 9.8 min."]}}